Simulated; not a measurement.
{"formula": "TiMoCr4", "space_group": "F-43m", "property": "Bader charges", "method": {"name": "r²SCAN, with Bader's analysis of the density", "program": "our DFT code", "known_error": "In our tests on over 100 crystals, our DFT code's and VASP's mean charges of an element differed by 0.01 e in the median, and by about 0.3 e at most, in perchlorates, where our DFT code's match a calculation with all the electrons."}, "notes": ["A Bader charge is not an oxidation state: in a salt it's usually smaller, and in an alloy it also counts how the atoms share the space.", "Our own script averages the atoms' charges, and gives any maximum of the density on a bond between two like atoms of a non-metal or metalloid to those atoms.", "Electrons between the atoms, as in an electride, count as an atom's unless the density has a maximum there.", "The remaining notes are on the crystal's structure and ground state.", "r²SCAN puts the magnetic metals Cr, Fe and Co too low in energy beside many of their compounds, so one that has been made can seem unstable, most of all where that element is among its competing phases."], "values": {"mean_charges_e": {"Ti": 1.37, "Mo": -0.16, "Cr": -0.3}, "mean_basin_volumes_Å3": {"Ti": 9.8, "Mo": 17.3, "Cr": 12.8}}, "structure": {"cell": {"a": 6.791}, "sites": [["Ti", "4a", 0, 0, 0], ["Mo", "4c", 0.25, 0.25, 0.25], ["Cr", "16e", 0.6248, 0.6248, 0.6248]], "relaxed_in": "r²SCAN", "starting_structure": "a calculated one from the Alexandria database"}, "ground_state": {"method": "r²SCAN", "program": "our DFT code", "energy_above_hull_meV_per_atom": 205, "magnetic_order": "none"}, "run_times": {"this_property": ["Our DFT code, r²SCAN single point with Bader charges (6 atoms, 10×10×10 k-mesh): 16 s on 4 vCPUs (AMD EPYC)."]}}